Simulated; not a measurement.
{"material": "amorphous SiO₂/largely crystalline HfO₂ with an oxide layer of 50% Be and 50% Ce", "family": "dipole layers between amorphous silica and largely crystalline hafnia", "design": {"dopant": "Be", "codopant": "Ce", "share": 50}, "added_cations_1e14_per_cm2": {"Be": 3.63, "Ce": 3.63}, "method": "Learned potentials made this structure. NEP89 quenched the two films, and PET-MAD relaxed them, and then, with every mass set to 25 u, melted the middle of the stack at 5000 K, held it at 3200 K for 4.5 ps, cooled it to 1400 K in 9 ps and then to 100 K, and relaxed it. r²SCAN at 500 eV (PAW, Γ point, dipole correction) then relaxed it for up to 12 steps, towards 0.12 eV/Å. Atoms tagged 0 stayed where the potentials put them, and those tagged 2 moved as one body. The undoped stacks' and crystalline oxides' values were calculated beforehand in the DFT code, with the same PAW files. A threshold shift is the vacuum step of a blank, which is the same stack with a layer of HfO₂, less this stack's.", "check_against_measurements": "This method missed its check: for six elements, differences between mean shifts were 0.32 V off, where 0.25 was allowed and predicting no change gives 0.44. That supports a large change's direction, and not its size. The other quantities are unchecked. No measured shift was compared for Be. No measured shift was compared for Ce.", "limits": "There is no silicon channel, gate metal or fixed charge, and the layer was put at the interface by hand. The potentials have no explicit long-range electrostatics. PET-MAD's energies favour large dipoles more than r²SCAN's do, so it probably exaggerates differences between layers. The slab's free faces can set its gap. The melt's height is fixed by an assumed volume for each oxide, which the added thickness mostly repeats.", "note": "This is one small glass. Its step scatters from glass to glass by 0.6 to 1.2 V, depending on the layer, so only the mean of many is a prediction. A state's shares are as the DFT code divides it among the atoms, and another division would give other shares.", "zero_of_the_shifts": "The blank only adds HfO₂ to HfO₂, which should shift nothing, yet its vacuum step lies 0.26 ± 0.05 V from that of the stack with no layer, for an unknown cause. So the zero of these shifts is unsure by about that much, and those from the blank were mostly more negative than the measured ones.", "threshold_shift_of_all_cells_V": {"mean": -0.338, "standard_error": 0.061, "cells": 125, "mean_from_the_stack_with_no_layer": -0.088}, "r2SCAN": {"vacuum_step_hafnia_less_silica_eV": -1.393, "slab_gap_eV": 1.366, "highest_filled_state_shares": {"O": 0.92, "Si": 0.04, "Hf": 0.0, "Be": 0.02, "Ce": 0.02}, "lowest_empty_state_shares": {"O": 0.04, "Si": 0.0, "Hf": 0.0, "Be": 0.0, "Ce": 0.96}, "threshold_shift_V": -0.252, "largest_force_left_eV_per_angstrom": 0.089, "dopants": {"Be": {"effective_coordination_number": 3.39, "oxygen_bond_angstrom": 1.582, "share_of_its_oxygens_on_Si": 0.54, "share_of_its_oxygens_on_Hf": 0.46}, "Ce": {"effective_coordination_number": 4.31, "oxygen_bond_angstrom": 2.179, "share_of_its_oxygens_on_Si": 0.33, "share_of_its_oxygens_on_Hf": 0.61}}, "Si_O_Si_bridges": 42, "oxygens_on_one_Si": 12, "O_O_bonds": 0}, "structure_from_the_learned_potentials": {"cell_angstrom": [10.5, 10.5, 28.0], "elements": "O Si Si O O Si Si O O Si O O Si O O O O O Si O O O O O O O O O Si O O Si O O O Si Si O O O Si O O O Si O O Si O O Si Si Si O Si O O O O Si O O Si Si Si O Si Si O O O O O O Hf O Hf Hf O O O O Hf Hf O Hf O O O O O O Hf Hf O O Hf Hf O O Hf O O Hf Hf O O O O Hf Hf O O Hf O O Hf O O O O O Hf O O Hf O Hf O Hf O O O O Hf O O O Hf O O O O Hf O O O Be Be Ce O O O O O Be Be Ce O O O O Ce Ce", "tags": "01110100000101101000111101010101000000001111011110100011100101011101100111221122212122111222121122112212222111121121112212121211122222121122112111111111111111111111", "positions_angstrom": [[0.079, 10.281, 7.548], [8.703, 3.24, 11.437], [7.061, 5.537, 10.643], [1.304, 3.426, 9.646], [1.404, 2.57, 7.344], [7.03, 3.074, 9.005], [5.028, 10.358, 6.912], [2.867, 2.865, 5.234], [10.083, 4.404, 7.568], [9.795, 4.608, 5.956], [2.537, 8.238, 8.316], [8.426, 2.902, 9.854], [1.362, 2.436, 5.723], [9.195, 8.098, 11.635], [4.631, 0.061, 10.948], [9.0, 10.304, 5.389], [7.54, 6.936, 10.007], [5.268, 10.115, 8.492], [1.043, 3.939, 8.144], [8.203, 4.44, 5.605], [8.584, 9.252, 9.242], [5.717, 5.761, 11.563], [1.858, 0.956, 10.875], [0.789, 9.174, 9.899], [4.459, 1.349, 6.609], [2.198, 6.251, 18.115], [0.972, 0.906, 5.332], [4.575, 7.922, 10.617], [0.024, 10.211, 5.911], [0.798, 5.349, 12.608], [4.045, 9.175, 6.379], [4.872, 0.892, 9.586], [6.815, 3.069, 7.388], [0.403, 8.743, 5.389], [2.076, 5.134, 7.749], [9.358, 0.05, 8.6], [3.682, 5.298, 7.971], [0.218, 3.483, 5.196], [10.279, 6.094, 5.506], [7.656, 1.917, 5.27], [4.342, 6.337, 10.887], [1.243, 7.916, 12.512], [7.973, 2.403, 12.631], [3.651, 2.006, 9.56], [0.621, 7.326, 6.13], [3.984, 5.506, 9.544], [10.217, 3.009, 12.016], [5.228, 9.142, 11.479], [6.826, 9.134, 11.28], [2.228, 7.192, 5.919], [2.873, 5.941, 16.679], [4.264, 2.882, 6.08], [7.805, 0.562, 6.134], [8.265, 0.832, 7.679], [0.548, 0.064, 10.717], [6.162, 1.847, 9.58], [6.584, 4.572, 9.43], [6.435, 10.212, 6.13], [4.238, 3.925, 7.338], [1.55, 6.516, 11.759], [4.31, 6.599, 7.218], [1.189, 6.661, 10.146], [3.308, 7.849, 6.928], [2.368, 2.484, 10.504], [1.13, 7.85, 9.018], [9.952, 0.868, 9.848], [7.058, 3.302, 5.817], [8.077, 8.382, 10.546], [3.134, 6.2, 11.926], [5.545, 3.432, 5.201], [0.199, 7.421, 7.714], [8.187, 4.809, 11.558], [9.865, 7.306, 18.918], [6.134, 6.915, 14.73], [4.193, 3.733, 21.278], [0.311, 3.736, 22.753], [3.118, 10.464, 17.496], [5.978, 8.901, 18.728], [5.608, 5.488, 20.796], [3.079, 5.483, 20.99], [2.753, 0.232, 22.801], [9.396, 0.58, 14.964], [6.857, 1.982, 22.379], [0.703, 5.182, 18.785], [8.33, 5.483, 20.991], [6.858, 8.981, 22.379], [4.214, 1.715, 16.962], [1.726, 0.212, 19.024], [3.326, 9.543, 15.34], [8.002, 7.231, 22.802], [5.562, 3.736, 22.751], [5.606, 1.986, 20.793], [2.839, 2.652, 15.583], [1.608, 8.98, 22.38], [7.314, 8.724, 16.972], [9.515, 3.742, 19.131], [1.608, 5.482, 22.381], [4.194, 7.233, 21.28], [9.722, 9.403, 16.91], [4.608, 3.643, 14.938], [1.607, 1.982, 22.379], [0.312, 0.236, 22.752], [1.648, 3.505, 18.802], [9.445, 3.733, 21.279], [9.444, 7.234, 21.279], [0.311, 7.237, 22.755], [0.357, 1.987, 20.795], [2.775, 1.399, 14.049], [9.656, 0.23, 19.16], [8.525, 7.115, 17.296], [5.589, 5.702, 18.632], [3.08, 8.982, 20.991], [7.249, 5.352, 17.17], [8.602, 3.684, 17.247], [8.003, 0.232, 22.801], [0.81, 3.304, 14.247], [8.125, 0.336, 16.941], [4.878, 3.796, 19.075], [2.752, 7.23, 22.803], [3.079, 1.984, 20.99], [7.077, 7.144, 18.88], [8.329, 8.983, 20.991], [9.48, 2.312, 13.996], [2.754, 3.732, 22.804], [4.494, 5.796, 16.835], [9.443, 0.234, 21.278], [4.385, 0.221, 19.16], [5.493, 1.917, 18.541], [6.889, 0.259, 18.576], [4.193, 0.234, 21.278], [5.561, 0.237, 22.751], [0.359, 5.487, 20.796], [8.33, 1.984, 20.989], [5.561, 7.236, 22.754], [0.369, 9.168, 18.651], [0.358, 8.986, 20.795], [2.233, 6.95, 15.558], [1.715, 1.451, 16.806], [6.858, 5.482, 22.38], [5.608, 8.986, 20.796], [4.547, 7.282, 19.213], [8.713, 3.798, 15.145], [8.004, 3.732, 22.803], [0.571, 1.847, 18.598], [4.731, 9.103, 17.225], [9.278, 6.928, 15.367], [0.18, 10.214, 12.249], [10.26, 9.899, 15.474], [1.118, 3.716, 12.562], [6.051, 4.964, 14.967], [2.464, 3.274, 11.874], [1.832, 8.87, 17.32], [2.197, 4.54, 16.12], [6.739, 0.263, 15.501], [10.021, 5.291, 17.13], [2.019, 8.525, 15.781], [10.4, 8.666, 12.278], [0.236, 5.562, 14.896], [9.566, 1.923, 17.183], [0.948, 9.257, 14.819], [4.706, 9.138, 13.016], [7.0, 2.514, 17.354], [2.449, 10.042, 13.388], [5.625, 9.066, 15.192]]}, "structure_after_r2SCAN": {"cell_angstrom": [10.5, 10.5, 28.0], "elements": "O Si Si O O Si Si O O Si O O Si O O O O O Si O O O O O O O O O Si O O Si O O O Si Si O O O Si O O O Si O O Si O O Si Si Si O Si O O O O Si O O Si Si Si O Si Si O O O O O O Hf O Hf Hf O O O O Hf Hf O Hf O O O O O O Hf Hf O O Hf Hf O O Hf O O Hf Hf O O O O Hf Hf O O Hf O O Hf O O O O O Hf O O Hf O Hf O Hf O O O O Hf O O O Hf O O O O Hf O O O Be Be Ce O O O O O Be Be Ce O O O O Ce Ce", "tags": "01110100000101101000111101010101000000001111011110100011100101011101100111221122212122111222121122112212222111121121112212121211122222121122112111111111111111111111", "positions_angstrom": [[0.079, 10.281, 7.548], [8.741, 3.193, 11.368], [7.101, 5.515, 10.63], [1.308, 3.408, 9.632], [1.404, 2.57, 7.344], [7.04, 3.066, 8.992], [5.028, 10.358, 6.912], [2.867, 2.865, 5.234], [10.083, 4.404, 7.568], [9.795, 4.608, 5.956], [2.537, 8.238, 8.316], [8.466, 2.906, 9.782], [1.362, 2.436, 5.723], [9.196, 8.132, 11.649], [4.629, 0.037, 10.915], [9.0, 10.304, 5.389], [7.613, 6.9, 9.997], [5.268, 10.115, 8.492], [1.043, 3.939, 8.144], [8.203, 4.44, 5.605], [8.622, 9.217, 9.204], [5.755, 5.764, 11.544], [1.887, 0.939, 10.8], [0.8, 9.159, 9.896], [4.459, 1.349, 6.609], [2.32, 6.174, 17.868], [0.972, 0.906, 5.332], [4.629, 7.886, 10.473], [0.024, 10.211, 5.911], [0.848, 5.286, 12.475], [4.045, 9.175, 6.379], [4.892, 0.892, 9.565], [6.815, 3.069, 7.388], [0.403, 8.743, 5.389], [2.076, 5.134, 7.749], [9.358, 0.05, 8.6], [3.682, 5.298, 7.971], [0.218, 3.483, 5.196], [10.279, 6.094, 5.506], [7.656, 1.917, 5.27], [4.386, 6.322, 10.839], [1.249, 7.868, 12.425], [8.044, 2.285, 12.528], [3.673, 1.989, 9.489], [0.621, 7.326, 6.13], [4.001, 5.449, 9.541], [10.265, 2.979, 11.916], [5.261, 9.1, 11.353], [6.851, 9.145, 11.179], [2.228, 7.192, 5.919], [3.003, 5.87, 16.436], [4.264, 2.882, 6.08], [7.805, 0.562, 6.134], [8.265, 0.832, 7.679], [0.566, 0.06, 10.687], [6.19, 1.836, 9.596], [6.596, 4.56, 9.428], [6.435, 10.212, 6.13], [4.238, 3.925, 7.338], [1.588, 6.487, 11.676], [4.31, 6.599, 7.218], [1.208, 6.625, 10.083], [3.308, 7.849, 6.928], [2.405, 2.466, 10.438], [1.131, 7.846, 8.999], [9.939, 0.854, 9.861], [7.058, 3.302, 5.817], [8.119, 8.364, 10.513], [3.178, 6.229, 11.882], [5.545, 3.432, 5.201], [0.199, 7.421, 7.714], [8.19, 4.748, 11.562], [9.987, 7.223, 18.696], [6.255, 6.865, 14.535], [4.32, 3.656, 21.031], [0.438, 3.658, 22.506], [3.226, 10.393, 17.264], [6.087, 8.824, 18.491], [5.736, 5.41, 20.548], [3.206, 5.405, 20.743], [2.88, 0.154, 22.554], [9.477, 0.439, 14.778], [6.984, 1.904, 22.132], [0.83, 5.111, 18.552], [8.457, 5.406, 20.744], [6.985, 8.904, 22.132], [4.334, 1.637, 16.715], [1.834, 0.146, 18.784], [3.421, 9.517, 15.153], [8.129, 7.154, 22.555], [5.689, 3.658, 22.503], [5.733, 1.908, 20.546], [2.973, 2.587, 15.353], [1.735, 8.903, 22.133], [7.422, 8.656, 16.748], [9.651, 3.662, 18.89], [1.734, 5.404, 22.134], [4.321, 7.156, 21.033], [9.827, 9.261, 16.702], [4.709, 3.605, 14.696], [1.734, 1.905, 22.132], [0.439, 0.158, 22.505], [1.77, 3.437, 18.557], [9.572, 3.655, 21.032], [9.571, 7.157, 21.032], [0.438, 7.16, 22.508], [0.484, 1.909, 20.548], [2.936, 1.34, 13.826], [9.762, 0.156, 18.896], [8.635, 7.037, 17.09], [5.702, 5.617, 18.395], [3.207, 8.904, 20.744], [7.352, 5.261, 16.943], [8.711, 3.605, 17.039], [8.13, 0.154, 22.554], [0.906, 3.212, 14.107], [8.252, 0.248, 16.758], [4.988, 3.721, 18.83], [2.879, 7.152, 22.556], [3.206, 1.907, 20.742], [7.202, 7.065, 18.644], [8.456, 8.906, 20.743], [9.578, 2.198, 13.864], [2.88, 3.654, 22.557], [4.624, 5.716, 16.583], [9.57, 0.156, 21.03], [4.495, 0.14, 18.913], [5.599, 1.842, 18.305], [6.987, 0.185, 18.356], [4.32, 0.156, 21.031], [5.688, 0.16, 22.504], [0.486, 5.41, 20.549], [8.457, 1.906, 20.742], [5.688, 7.159, 22.507], [0.492, 9.086, 18.423], [0.485, 8.909, 20.548], [2.377, 6.887, 15.317], [1.83, 1.388, 16.567], [6.985, 5.404, 22.133], [5.735, 8.908, 20.549], [4.668, 7.197, 18.96], [8.806, 3.723, 14.949], [8.13, 3.654, 22.556], [0.693, 1.78, 18.352], [4.834, 9.011, 16.994], [9.34, 6.812, 15.134], [0.227, 10.218, 12.226], [10.34, 9.766, 15.282], [1.176, 3.657, 12.462], [6.193, 4.897, 14.764], [2.544, 3.256, 11.802], [1.956, 8.776, 17.112], [2.316, 4.475, 15.892], [6.829, 0.221, 15.336], [10.121, 5.233, 16.912], [2.142, 8.453, 15.575], [10.427, 8.666, 12.279], [0.341, 5.483, 14.726], [9.689, 1.858, 16.922], [1.044, 9.155, 14.642], [4.749, 8.997, 12.882], [7.116, 2.452, 17.157], [2.55, 9.966, 13.216], [5.752, 9.006, 14.994]]}, "run_times": ["melt and quench of 2 cells with the learned potential PET-MAD, 64 runs (164 atoms): 2,115 to 5,025 s each on 4 vCPUs (AMD EPYC, Intel Xeon).", "r²SCAN relaxation, 128 runs (164 atoms): 393 to 2,494 s each on 16 vCPUs (AMD EPYC, Intel Xeon).", "HSE06 single point, 4 runs (164 atoms): 397 to 763 s each on 16 vCPUs (AMD EPYC)."]}